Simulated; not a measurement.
{"formula": "Ag7VF12", "space_group": "R-3", "property": "electric field gradients and quadrupole couplings", "method": {"name": "r²SCAN", "program": "dft", "known_error": "In our tests on 74 crystals, none a known magnet or with a U, 83 quadrupole couplings lay typically 10% from the measured ones, but small ones can be far off, and in four salts with nearly degenerate d orbitals Fe's Mössbauer splittings were mostly 1.6 to 3 times too large."}, "notes": ["The gradients are for atoms at rest. Vzz is the tensor's principal value of largest size. A coupling is the size of eQVzz/h, for the isotope's tabulated quadrupole moment Q (Stone, IAEA, INDC(NDS)-0833, 2021). A site's number counts its element's sites in the structure's order.", "The gradients are those of the magnetic state, whose order, uneven filling of the orbitals or slight distortion can give a site a gradient or an asymmetry that the structure's symmetry forbids. Where it makes a site's atoms differ, the largest is given. An NQR line leaves out the hyperfine field of that order, which would split it.", "The remaining notes are on the crystal's structure and ground state.", "r²SCAN can choose the wrong magnetic order, or give one to a crystal that really has none."], "caution": "Some of these results are doubtful; see the notes after them.", "structure": {"cell": {"a": 10.376, "c": 9.678}, "sites": [["Ag", "3a", 0, 0, 0], ["Ag", "18f", 0.0684, 0.4419, 0.8198], ["V", "3b", 0, 0, 0.5], ["F", "18f", -0.0506, 0.8368, 0.6052], ["F", "18f", 0.1261, 0.6774, 0.7755]], "relaxed_in": "r²SCAN", "starting_structure": "a calculated one from the Alexandria database"}, "values": {"sites": {"Ag1": {"Vzz_1e21_V_per_m2": 6.24, "asymmetry": 0.0}, "Ag2": {"Vzz_1e21_V_per_m2": -8.44, "asymmetry": 0.53}, "V": {"Vzz_1e21_V_per_m2": 1.76, "asymmetry": 0.0, "Vzz_axis": "along c", "isotope": "51V", "quadrupole_coupling_size_MHz": 2.21, "highest_NQR_line_MHz": 0.473}, "F1": {"Vzz_1e21_V_per_m2": 6.36, "asymmetry": 0.16}, "F2": {"Vzz_1e21_V_per_m2": 5.88, "asymmetry": 0.89}}}, "ground_state": {"method": "r²SCAN", "program": "dft", "energy_above_hull_meV_per_atom": 31, "magnetic_order": "ferrimagnetic", "kind_of_order_is_decided_in_this_method": false}, "notes_on_the_results": {"notes": ["By Löwdin's projections, V's d orbitals hold 2.94 electrons, and dxy + dx²−y² − (dxz + dyz)/2 − dz² is +0.05, with z along the axis of Vzz. These counts move charge from anions to cations, so they compare only between sites with like neighbours, and to about 0.03 electron. A positive imbalance makes Vzz more positive, but uneven p orbitals, which aren't counted, often outweigh it.", "Where the asymmetry is near 1, Vzz's sign and axis say little.", "The remaining notes are on the crystal's structure and ground state.", "The crystal's relaxation moved far from the starting structure.", "The magnetic order is undecided, since the lowest states are too close to rank with confidence.", "In r²SCAN, a gap as narrow as this crystal's is often half the real one, or less."]}, "run_times": {"this_property": ["r²SCAN single point with electric field gradients (20 atoms, 160 k-points, spin-polarised): 37 s on 16 vCPUs (AMD EPYC).", "r²SCAN single point (20 atoms, 160 k-points, spin-polarised): 45 s on 16 vCPUs (AMD EPYC).", "Together these used 22 vCPU-minutes."]}}